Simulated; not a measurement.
{"formula": "TiCoPtAl", "space_group": "F-43m", "property": "band gap", "method": {"name": "HSE06, without phonons or spin–orbit coupling", "program": "dft", "known_error": "In our tests HSE06 and r²SCAN disagreed on which magnets are half-metals, as on Co₂MnSi and Co₂FeSi, and we have no test of one spin's gap against measurement."}, "notes": ["HSE06 exaggerates a metal's splitting of the spins, and can make a half-metal of one that really has no such gap, or no moments.", "The remaining notes are on the crystal's structure and ground state.", "r²SCAN can give a metal moments that are too large, or that the real one lacks, and can choose the wrong order."], "caution": "The crystal's structure or ground state is in some doubt; see the notes after the results.", "structure": {"cell": {"a": 6.067}, "sites": [["Ti", "4a", 0, 0, 0], ["Co", "4c", 0.25, 0.25, 0.25], ["Pt", "4d", 0.75, 0.75, 0.75], ["Al", "4b", 0.5, 0.5, 0.5]], "relaxed_in": "r²SCAN", "starting_structure": "a calculated one from the Open Quantum Materials Database"}, "values": {"band_gap_eV": 0.0, "gap_of_one_spin_eV": 1.26}, "ground_state": {"method": "r²SCAN", "program": "dft", "energy_above_hull_meV_per_atom": 0, "band_gap_eV": 0.0, "band_gap_with_spin_orbit_eV": 0.0, "magnetic_order": "ferromagnetic", "kind_of_order_is_decided_in_this_method": false}, "notes_on_the_results": {"notes": ["The valence and conduction bands overlap, by at least 0.08 eV.", "It is a half-metal in HSE06: the minority spin has a gap of 1.26 eV, with the Fermi level about 1.0 eV above the gap's lower edge.", "In r²SCAN it is a half-metal too.", "The remaining notes are on the crystal's structure and ground state.", "The magnetic order is undecided, since the lowest states are too close to rank with confidence.", "The gap depends on the order: in r²SCAN and on the same k-points, another state, with opposed spins and no net moment, has a gap of 0.21 eV."]}, "run_times": {"this_property": ["HSE06 single point with band energies (4 atoms, 7×7×7 k-mesh, bands at 4 k-points, spin-polarised): 32 s on 16 vCPUs (AMD EPYC).", "HSE06 single point (4 atoms, 7×7×7 k-mesh, spin-polarised): 14 s on 16 vCPUs (AMD EPYC).", "Together these used 12 vCPU-minutes."]}}